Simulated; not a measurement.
{"film": "amorphous Ga–Zn oxide (Ga:Zn = 2:1)", "defect": "an oxygen vacancy", "method": "Plane-wave PAW DFT in VASP 6.6.1, with the potentials In_d, Ga_d_GW, Zn, O and H, at 450 eV, in a periodic amorphous cell of about 72 metal atoms, made self-consistent at the one k-point (¼, ¼, ¼). Each run begins with a rough one in PBEsol, which in a charged cell gives a BRMIX warning, as it starts from neutral atoms. Every run is a single point at a structure that r²SCAN relaxed in our DFT code, in a cell that a learned potential had quenched. A defect's structure is a minimum from a search about one site. It needn't be the lowest there, nor its charge the stable one. The cell has one defect for about 100 O, and a uniform background cancels any charge. Its O are matched to the perfect film's by the least movement, which also names any vacant site, and a distance from the defect is from the nearest of that site and its H. r²SCAN and LAK are meta-GGAs, and HSE06 is a screened hybrid. A shift is a core electron's binding energy, as XPS sees it, less its element's mean in the perfect cell. An initial-state shift has no hole, and is that of the depth of r²SCAN's 1s level, for the metals too. A shift with the hole comes from the cost in total energy of taking an electron from one atom's O 1s, In 3d, Ga 2p or Zn 2p shell and out of the cell, while the valence electrons relax, without spin, and the atoms and the other core electrons are held. That cost less the 1s level's depth is set against its mean over eight O, or two atoms of that metal, drawn at random from the perfect cell, and the difference is added to the initial-state shift. A defect's cell is aligned with the perfect one on the levels of the half of the atoms that lie furthest from the defect. The atoms described are any hydroxyl's O, the nearest metal to any H on metal and, where electrons are trapped, the nearby metal or pair of metals whose spheres gain most s electrons in r²SCAN. Beside an H, those must also match the metals that hold the electrons in our DFT code. If that leaves no O or no metal, the most changed one is added, which is that within 4 Å whose 1s level the defect moves most, up or down. In, Ga and Zn count as bonded to O within 2.65, 2.35 and 2.5 Å, and to H within 2.45, 2.2 and 2.25, and H to O within 1.3.", "film's_making": "The film is modelled by 8 cubic, periodic and stoichiometric cells of 168 atoms, with no surface and no hydrogen of their own. A learned potential cooled each from a melt, at 10 K/ps from 1,900 to 700 K, at no pressure. r²SCAN relaxed the cells to zero pressure, though a cube keeps a shear stress of about 1 GPa, and aged them: it put a vacancy (neutral, and +2) or a proton at each O, or a hydride beside each metal atom, relaxed, undid that and relaxed again, and kept any form that was over 0.04 eV lower with no O–O or metal–metal bond. A wider search can still find lower ones. A sputtered or ALD film isn't made so, and its structure may differ.", "known_errors": "An initial-state shift can have the wrong sign beside a defect: in our first 450 or so defects, r²SCAN's hole added 0.4 to 1.0 eV at a hydroxyl, and took 0.3 to 1.0 eV from a metal with trapped electrons, 0.2 ± 0.1 from a hydride's metal and 0.1 ± 0.2 from an O beside a vacancy. Beside a charged defect that was alone, with no free carriers, the shifts would be roughly 0.2 eV higher for each positive charge and lower for each negative one, which can be 100% of them, and that isn't added. The few drawn atoms leave the zero of the shifts with a hole unsure by about 0.04 eV, or 8% of a shift of 0.5 eV. In five defects' cells, a cutoff of 600 eV or four k-points moved r²SCAN's shifts by at most 0.01 eV, or 2% of their mean size. Between gases, such shifts were within about 5% of those of PySCF with all electrons, though each metal had only two or three gases. No larger cell was tried, and no second code has repeated a film.", "lab_check": "Against hydroxyls' measured O 1s shifts in eight crystalline hydroxides and oxyhydroxides, r²SCAN's were 14% (0.16 eV) off on average, mostly too small, which passes our bar of 25%. LAK's and HSE06's were 12% off. In amorphous InGaZnO₄, ZnGa₂O₄ and ZnAl₂O₄, seven separations of O 1s from a metal's line, less the same in that metal's own oxide, were 92% (0.23 eV) off in r²SCAN, which misses that bar, though the sources themselves scatter by 0.1 to 0.3 eV. The shifts of metal–metal bonds in GaSe and InSe had the right sign and were 33% too small, but are too few for a test. No shift at a vacancy or a hydride was checked.", "series": "XPS shifts: oxygen vacancies in amorphous Ga–Zn oxide (Ga:Zn = 2:1)", "cell": {"name": "cell 2, site 87", "atoms_with_no_defect": "Ga48 Zn24 O96", "side_Å": 12.77, "film's_density_g/cm³": 5.08}, "charge": "0", "metals_about_the_vacant_site_in_the_perfect_film": "GaZn2", "atoms_within_4_Å_of_the_defect_or_described_below,_by_their_numbers_in_this_cell,_xyz_in_Å": "the vacant site: 0.00 0.00 0.00; Zn 53: -0.45 -0.93 0.77; Ga 11: -0.74 1.40 0.89; O 147: -2.04 1.42 -0.73; Zn 59: 0.37 -0.05 -2.73; O 166: 2.60 0.76 0.56; O 100: -1.07 -2.56 0.22; O 143: 0.09 2.89 0.14; O 82: 0.65 -1.21 2.59; Ga 1: 2.20 -0.38 2.03; Zn 49: 1.82 2.47 -0.47; O 102: 1.92 1.24 -2.11; O 128: 1.21 -1.70 -2.35; Zn 58: -0.15 -2.89 -1.51; O 92: -2.46 1.41 1.70; O 87: -0.03 1.83 2.77; Ga 9: 3.21 0.25 -1.12; Ga 46: -3.47 0.72 0.25; O 90: -1.29 0.45 -3.39; Ga 35: -2.12 1.79 -2.47; Zn 71: -0.31 0.22 3.78; O 106: -3.65 -0.90 -0.60", "about_this_form": ["The film doesn't go back once this defect is undone, so its changes include a lasting rearrangement."], "atoms": [{"line": "O 1s of atom 82", "is": "the most changed O within 4 Å", "neighbours_(and_how_many_O_each_metal_has)": "Ga at 1.85 Å (4 O), Zn at 1.94 Å (4 O), Zn at 2.09 Å (4 O), Zn at 2.14 Å (2 O)", "from_the_defect_Å": 2.93, "in_the_perfect_film": "Ga at 1.80 Å (4 O), Zn at 2.03 Å (4 O), Zn at 2.06 Å (5 O), Zn at 2.14 Å (4 O)", "moved_from_there_Å": 0.2, "initial-state_shift_in_r²SCAN_eV": 0.36, "of_which_the_change_from_the_perfect_film_eV": 0.64, "shift_with_the_hole_eV": {"r²SCAN": 0.01, "LAK": -0.01, "HSE06": 0.0}}, {"line": "Zn 2p of atom 53", "is": "a metal with a share of the trapped electrons", "neighbours": "O at 1.83 and 2.14 Å; nearest metal Ga at 2.35 Å", "from_the_defect_Å": 1.29, "in_the_perfect_film": "O at 1.81, 1.90, 2.14 and 2.16 Å; nearest metal Ga at 2.71 Å", "moved_from_there_Å": 0.68, "s_electrons_gained_in_r²SCAN": 0.15, "initial-state_shift_in_r²SCAN_eV": 0.93, "of_which_the_change_from_the_perfect_film_eV": 0.95, "shift_with_the_hole_eV": {"r²SCAN": 0.03, "LAK": -0.04, "HSE06": -0.05}}, {"line": "Ga 2p of atom 11", "is": "a metal with a share of the trapped electrons", "neighbours": "O at 1.86, 1.91, 2.05 and 2.08 Å; nearest metal Zn at 2.35 Å", "from_the_defect_Å": 1.82, "in_the_perfect_film": "O at 1.86, 1.90, 1.94, 1.97 and 1.97 Å; nearest metal Zn at 2.71 Å", "moved_from_there_Å": 0.17, "s_electrons_gained_in_r²SCAN": 0.08, "initial-state_shift_in_r²SCAN_eV": -0.78, "of_which_the_change_from_the_perfect_film_eV": -0.12, "shift_with_the_hole_eV": {"r²SCAN": -1.35, "LAK": -1.38, "HSE06": -1.46}}], "other_atoms_within_4_Å": {"columns": "the atom (and its neighbours), its distance from the defect in Å, its initial-state shift in r²SCAN, and the change in that from the perfect film, in eV", "rows": ["O 147 (Ga3) 2.59 -1.09 -0.46", "Zn 59 (4 O) 2.76 0.37 0.44", "O 166 (Ga2Zn2) 2.77 0.72 -0.04", "O 100 (Zn3) 2.79 -0.62 0.61", "O 143 (Ga2Zn) 2.89 -0.52 -0.12", "Ga 1 (4 O) 3.02 0.53 0.21", "Zn 49 (4 O) 3.10 0.45 -0.01", "O 102 (Ga2Zn2) 3.12 0.95 0.03", "O 128 (GaZn2) 3.15 -0.24 0.19", "Zn 58 (4 O, was 3 O) 3.26 -0.36 -0.92", "O 92 (Ga3, was Ga3Zn) 3.31 -0.88 -0.39", "O 87 (GaZn3) 3.32 -0.91 -0.18", "Ga 9 (4 O) 3.41 0.69 0.01", "Ga 46 (5 O) 3.55 -0.61 -0.18", "O 90 (GaZn2) 3.66 -0.11 0.09", "Ga 35 (4 O) 3.72 -0.45 -0.11", "Zn 71 (4 O) 3.80 -0.14 0.11", "O 106 (Ga2Zn) 3.80 -0.39 -0.23"]}, "initial-state_shifts_in_r²SCAN_of_the_cell's_95_O": {"mean_change_from_the_perfect_film_of_the_11_within_4_Å_eV": 0.01, "greatest_eV": {"here": 0.95, "at_the_same_sites_in_the_perfect_film": 0.93}, "number_over_+0.8_eV": {"here": 3, "at_the_same_sites_in_the_perfect_film": 3}}, "mean_seconds_for_one_hole_on_16_vCPUs,_with_the_last_two_starting_from_r²SCAN's_orbitals": {"the start in PBEsol": 296, "r²SCAN": 378, "LAK": 398, "HSE06": 2895}, "run_times": ["r²SCAN ground state, with core levels and field gradients, in VASP, 2 runs (167 to 168 atoms): 451 to 685 s each on 16 vCPUs (AMD EPYC, Intel Xeon).", "single points with a core hole in r²SCAN, then LAK, then HSE06, in VASP, 3 runs (167 atoms): 3,614 to 4,460 s each on 16 vCPUs (AMD EPYC, Intel Xeon).", "LAK ground state, with core levels and field gradients, in VASP (167 atoms): 734 s on 16 vCPUs (AMD EPYC).", "HSE06 ground state, with core levels and field gradients, in VASP (167 atoms): 3,748 s on 16 vCPUs (Intel Xeon)."]}